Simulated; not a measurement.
{"formula": "Rb3Ac2BiS6", "space_group": "C2/m", "property": "relaxed structure and formation energy", "method": {"name": "r²SCAN+rVV10", "program": "dft", "known_error": "On compounds with a large volume per atom in our tests, it missed measured formation enthalpies by 0.06 eV per atom and volumes by 1.7% on average."}, "notes": ["A learned potential took the relaxation's first steps, and DFT finished it. No distortion of lower symmetry was looked for, except any that an order of spins or orbitals brings, so the crystal may be unstable against one.", "The values with spin–orbit coupling rest on a further run, with no atom moved. All the others leave it out. In our tests on four compounds of Pb, formation energies lay 0.12 eV per atom below measured enthalpies on average without the coupling, and 0.03 below with it.", "The hull is built from a list of measured and predicted phases of these elements, in the same method. Most of those were relaxed by a learned potential and then loosely by DFT, which in a few left the potential's cell as it was.", "Without spin–orbit coupling, which lowers free atoms of Tl, Pb, Bi and Po, the cohesive energy is too high.", "A label such as Rb1 counts that element's sites, in the structure's order.", "The formation energy is relative to bcc Rb, rhombohedral Bi, fcc Ac and orthorhombic S₈.", "Our list of phases has no other structure of this formula, so none was compared.", "Actinium has no stable isotope, so this crystal is radioactive.", "Without spin–orbit coupling, the gap in r²SCAN+rVV10 of a compound of Pb, Bi or Po can be far wider than the real one, as it is in PbTe and Bi₂Te₃.", "With spin–orbit coupling a gap in r²SCAN+rVV10 is usually too narrow, so it needn't be nearer the real one than the gap without."], "values": {"formation_energy_eV_per_atom": -1.765, "energy_above_hull_meV_per_atom": 3, "cohesive_energy_eV_per_atom": 4.36, "band_gap_eV": 3.25, "gap_is_direct": false, "least_direct_gap_eV": 3.41, "density_g_per_cm3": 4.95, "volume_Å3_per_atom": 31.08, "magnetic_order": "none", "formation_energy_with_spin_orbit_eV_per_atom": -1.733, "band_gap_with_spin_orbit_eV": 2.72, "least_direct_gap_with_spin_orbit_eV": 2.74, "dimensions_of_bonding": 3, "is_polar": false, "nearest_neighbours_Å": {"Bi–S": 2.88, "Ac–S": 2.99, "Rb–S": 3.33}, "neighbours": {"Rb1": "6 S (4 at 3.33 and 2 at 3.43 Å) [RbS₆ octahedron, angles 78 to 102°]", "Rb2": "6 S (4 at 3.33 and 2 at 3.43 Å) [RbS₆ octahedron, angles 78 to 101°]", "Bi": "6 S at 2.88 Å [BiS₆ octahedron, angles 87 to 93°]", "Ac": "6 S at 2.99 Å [AcS₆ octahedron, angles 83 to 95°]", "S1": "1 Bi at 2.88 Å, 2 Ac at 2.99 Å and 3 Rb (2 at 3.33 and 1 at 3.43 Å)", "S2": "1 Bi at 2.88 Å, 2 Ac at 2.99 Å and 3 Rb (2 at 3.33 and 1 at 3.43 Å)"}, "lowest_mixture_of_other_formulas": [{"formula": "RbAcS2", "space_group": "R-3m", "share_of_atoms": 0.667, "formation_energy_eV_per_atom": -2.184, "structure_is_by_analogy": true}, {"formula": "RbBiS2", "space_group": "R-3m", "share_of_atoms": 0.333, "formation_energy_eV_per_atom": -0.934, "structure_is_from": "the Materials Project"}], "energy_above_that_mixture_meV_per_atom": 3}, "structure": {"cell": {"a": 7.508, "b": 13.004, "c": 8.04, "beta": 108.14}, "sites": [["Rb", "2a", 0, 0, 0], ["Rb", "4g", 0, 0.3337, 0], ["Bi", "2d", 0, 0.5, 0.5], ["Ac", "4h", 0, 0.1667, 0.5], ["S", "4i", 0.2467, 0, 0.7055], ["S", "8j", 0.2295, 0.3391, 0.7059]], "relaxed_in": "r²SCAN+rVV10", "before_relaxation": {"source": "a calculated one from the Alexandria database", "space_group": "C2/m", "cell": {"a": 7.566, "b": 13.103, "c": 8.148, "beta": 108.03}, "sites": [["Rb", "2a", 0, 0, 0], ["Rb", "4g", 0, 0.335, 0], ["Bi", "2d", 0, 0.5, 0.5], ["Ac", "4h", 0, 0.1668, 0.5], ["S", "4i", 0.2448, 0, 0.7018], ["S", "8j", 0.2288, 0.3387, 0.7025]]}}, "notes_on_the_results": {"notes": ["Through its 6 S, Bi shares edges with 6 Ac. Through its 6 S, Ac shares edges with 3 Bi and 3 Ac. That count leaves out Rb.", "No moments survive from a start with parallel spins.", "The band gap is indirect, from a point near k = (0.14, 0.4, −0.26) to the zone-boundary point k = (0.5, 0.5, −0.5). The least direct gap lies at a point near k = (0.43, 0.4, −0.47). Here k is in the reciprocal axes of the conventional cell."]}, "run_times": {"relaxation_and_ground_state": ["The learned potential PET-MAD, first guess at the structure, which DFT may not use (12 atoms): 9 s on 4 vCPUs (AMD EPYC).", "r²SCAN+rVV10 single point, 2 runs (12 atoms, 3×3×3 k-mesh): 19 s and 58 s (spin-polarised) on 4 vCPUs (AMD EPYC).", "r²SCAN+rVV10 single point (12 atoms, 5×5×5 k-mesh): 18 s on 16 vCPUs (AMD EPYC).", "r²SCAN+rVV10 relaxation (12 atoms, 3×3×3 k-mesh, 4 steps): 28 s on 16 vCPUs (AMD EPYC).", "r²SCAN+rVV10 single point with band energies, 3 runs (12 atoms, 3×3×3 k-mesh): from 10 s (bands at 61 k-points) to 28 s (bands at 58 k-points) on 16 vCPUs, summing to 52 s.", "r²SCAN+rVV10+SOC single point with band energies, 2 runs (12 atoms, 3×3×3 k-mesh): 42 s (bands at 13 k-points) and 8.1 min (with a search for the band edges over many further k-points) on 16 vCPUs (AMD EPYC).", "Together these used 2.9 vCPU-hours."]}}